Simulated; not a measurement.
{"formula": "CsAgPdCl6", "space_group": "P312", "property": "effective masses", "method": {"name": "r²SCAN+rVV10 without spin–orbit coupling or phonons, as the bare bands' conductivity masses, averaged over each edge's carriers at 300 K", "program": "The DFT code and BoltzTraP2 26.3.1"}, "notes": ["A carrier's mass is the harmonic mean over directions.", "The distance to the next band is the least at one k-point, among the states within 0.1 eV of the edge.", "A density-of-states mass gives the effective density of states at 300 K, and can lie under the conductivity mass where a band isn't parabolic.", "Spin–orbit coupling splits a degenerate valence top, and can make the holes' density-of-states mass lighter.", "Coordinates of k are in the reciprocal axes of the conventional cell.", "The remaining notes are on the crystal's structure and ground state.", "r²SCAN+rVV10 puts Cu's and Ag's filled d levels too high, so such a compound's gap is typically 1 to 2 eV too narrow, and can close."], "caution": "Some of these results are doubtful; see the notes after them.", "values": {"electron_mass_mₑ": 6.6, "electron_masses_by_direction_mₑ": {"in the ab plane": 5.8, "along c": 9.1}, "electron_density_of_states_mass_mₑ": 8.0, "effective_density_of_conduction_states_at_300_K_per_cm3": 5.7e+20, "conduction_bottom_at": "near k = (0.66, −0.33, 0.07)", "distance_to_the_next_conduction_band_eV": 0.04, "hole_mass_mₑ": 24, "hole_masses_by_direction_mₑ": {"in the ab plane": 22, "along c": 29}, "hole_density_of_states_mass_mₑ": 20, "effective_density_of_valence_states_at_300_K_per_cm3": 2.2e+21, "valence_top_at": "Γ", "distance_to_the_next_valence_band_eV": 0.0}, "structure": {"cell": {"a": 6.677, "c": 7.408}, "sites": [["Cs", "1a", 0, 0, 0], ["Ag", "1d", "1/3", "2/3", 0.5], ["Pd", "1f", "2/3", "1/3", 0.5], ["Cl", "6l", 0.3884, 0.0423, 0.682]], "relaxed_in": "r²SCAN+rVV10", "starting_structure": "a calculated one from the Alexandria database"}, "ground_state": {"method": "r²SCAN+rVV10", "program": "dft", "energy_above_hull_meV_per_atom": 93, "magnetic_order": "none"}, "notes_on_the_results": {"notes": ["Two bands meet at the valence top, to within 5 meV.", "The gap of these bands, 0.74 eV, is well under HSE06's with spin–orbit coupling, 1.70, so their edges may be other states than the real ones, or have other shapes."], "on_the_method": {"known_error": "We have no test on bands as narrow as its electrons' and holes', whose masses depend strongly on the functional, and whose real carriers often hop as small polarons."}}, "run_times": {"this_property": ["r²SCAN+rVV10 single point with band energies, 2 runs (9 atoms, 96 k-points): 14 s (bands at 2 k-points) and 30 s (bands at 34 k-points) on 4 vCPUs (Intel Xeon).", "r²SCAN+rVV10 single point with band energies, 3 runs (9 atoms, 96 k-points): from 12 s to 42 s (both of those: bands at 320 k-points) on 16 vCPUs, summing to 67 s.", "BoltzTraP2, band interpolation and Boltzmann transport (9 atoms, 4 bands, 92 irreducible k-points): 3 s on 4 vCPUs (AMD EPYC).", "Together these used 21 vCPU-minutes."]}}